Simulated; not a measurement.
{"property": "how strain changes a hop's barrier", "host": "3C-SiC", "formula": "SiC", "defect": "Sn on a site of Si paired with a vacancy of Si", "symbol": "Sn_Si–v_Si", "method": "Plane-wave PAW DFT, in a supercell of 256 sites with one k-point away from Γ, Gaussian smearing of 0.01 eV and no symmetry, at 0 K and without vibrations, dispersion or spin–orbit coupling. The starts are the lowest form and the highest saddle of the lowest path for long-range travel that a search with elastic bands had found in r²SCAN, without strain and with an older build. That path keeps the vacancy within 4.4 Å of the guest. r²SCAN relaxed the atoms to 0.005 eV/Å without strain, and to 0.01 at each strain of the series. The saddle, to twice those forces, came from a minimum-mode search that tested its curvature and order once but not its ends, and was mostly followed by relaxations across that mode and our own Newton steps along it. HSE06, PBEsol and DD-r²SCAN each moved the atoms again, without strain. Each method has its own lattice and elastic constants, and its cutoff's middle is 450 eV in r²SCAN, 390 eV in HSE06, 390 eV in PBEsol and 450 eV in DD-r²SCAN. DD-r²SCAN is a dielectric-dependent global hybrid on r²SCAN, whose 15.3% of exact exchange is the inverse of r²SCAN's optical permittivity. Each relaxed cell was searched for lower electronic states, with an open shell's net spin held. A strained one starts from the unstrained structure and magnetic order, so another form may come lower under strain. Dipoles come from the stress less the perfect supercell's, averaged over the defect's own symmetry. Charged formation energies have Kumagai and Oba's correction, with r²SCAN's static permittivity and its slope in the strain. Their dipoles take the band edge's own slope, in place of the program's estimated offset. A barrier is a plain difference of energies.", "known_error": "This kind missed its check against measurements. The main methods missed five measured migration volumes, all small, by 93% of their mean size on average. Only one was in a host with a gap, germanium, where r²SCAN has the right sign but over twice the size. No saddle's anisotropy was checked. A migration volume can depend on the supercell's size, mostly in oxides and Ge. In r²SCAN a larger supercell changed 13 of 77 migration volumes by over 10% and 0.5 Å³, with a median of 19% among those. Ten of them were among the 32 in oxides, and two among the five in Ge.", "definitions": "Strain and stress are positive in tension. The conventional cell's a lies along x and its b in the plane of x and y, and tensors are listed as xx, yy, zz, yz, xz and xy. The elastic dipole is minus the formation energy's slope in the strain, with the atoms' chemical potentials fixed. The relaxation volume is that energy's slope in the pressure, where 1 Å³ is 6.24 meV/GPa. It's the crystal's change of volume at a fixed number of sites. An atom's listed neighbours are only its nearest, and may leave out bonds that are over about a tenth longer. So these volumes and the series leave out the new site that a vacancy's atom may take elsewhere, which its formation volume and enthalpy would include. A charged defect's values depend on where its electrons go, and have the Fermi level tied to the valence band's top unless they name the conduction band. Where a strain splits either edge, dipoles and slopes take its mean. The barrier is the saddle's energy over the lowest form's, which needn't lie beside it, and leaves out the defect's formation. The migration dipole is the saddle's less the mean over the lowest form's orientations, and a positive migration volume means that pressure raises the barrier. Under biaxial strain the crystal is a film on the named plane with a free face, and under uniaxial stress a bar along the named direction with free sides, both by linear elasticity. Slopes are for the printed orientation under each equivalent plane or direction. The series takes at each sign the one that lowers the energy most, as if the defect could turn, and does so for the form and the saddle separately, so it gives the easiest copy of this hop, which needn't be enough for long-range travel. The barrier's slopes hold only while a strain splits the lowest form's orientations by less than kT.", "notes": ["This charge needn't be the stable one at a given Fermi level.", "PBEsol has no value for the saddle, since its spin was shared out differently."], "host_crystal": {"space_group": "F-43m", "a_b_c_Å": {"r²SCAN": [4.357, 4.357, 4.357], "HSE06": [4.349, 4.349, 4.349], "PBEsol": [4.356, 4.356, 4.356], "DD-r²SCAN": [4.344, 4.344, 4.344]}, "volume_per_atom_Å3": {"r²SCAN": 10.34, "HSE06": 10.28, "PBEsol": 10.33, "DD-r²SCAN": 10.25}, "bulk_modulus_GPa": {"r²SCAN": 226, "HSE06": 232, "PBEsol": 221, "DD-r²SCAN": 235}, "elastic_constants_in_r²SCAN_GPa": {"C11": 413, "C12": 133, "C44": 260}, "band_gap_eV": {"r²SCAN": 1.72, "HSE06": 2.22, "PBEsol": 1.24, "DD-r²SCAN": 2.6}, "gap_under_pressure_meV_per_GPa": {"r²SCAN": -2.8, "HSE06": -2.6, "PBEsol": -4.0, "DD-r²SCAN": -1.9}}, "lowest_form": {"charge": 1, "net_spin_μB": 1, "structure_in_r²SCAN": {"point_group_within_0.04_Å": "m", "in_words": "One Sn has 3 C at 2.14 to 2.15 Å, and lies 0.36 Å from a site of Si, which in the perfect crystal has 4 neighbours at a mean 1.89 Å. One C has 3 C at 1.58 Å, and lies 0.46 Å from a site of Si, which in the perfect crystal has 4 neighbours at a mean 1.89 Å. A site of C, which in the perfect crystal has 4 neighbours at a mean 1.89 Å, is empty, with 1 Sn at 1.53 Å, 2 Si at 2.02 Å and 1 C at 2.35 Å from its middle. The largest moments, in μB, are 0.46 on C.", "nearest_atoms_Å": ["C 0.63 -1.20 1.20", "Sn 0.11 1.05 -1.05", "C 1.37 -0.02 1.95", "C 1.37 -1.95 0.02", "C -0.56 -1.94 1.94", "Si -1.91 -0.98 -1.35", "Si -1.91 1.35 0.98", "C -0.85 2.40 -2.40", "C 1.48 2.36 -0.04", "C 1.48 0.04 -2.36"]}, "Bader_charges_and_volumes_in_r²SCAN": "Sn +1.12 e and 16.9 Å³; C -0.11 e and 9.0 Å³; the perfect host's C -2.89 e and 16.4 Å³; the perfect host's Si +2.89 e and 4.2 Å³", "elastic_dipole_eV": {"r²SCAN": [-2.4, -2.5, -2.5, -3.1, 11.6, -11.6], "HSE06": [-3.0, -3.3, -3.3, -3.5, 11.5, -11.5], "PBEsol": [-3.3, -3.4, -3.4, -3.3, 10.8, -10.8], "DD-r²SCAN": [-2.7, -2.9, -2.9, -3.4, 11.8, -11.8]}, "relaxation_volume_Å3": {"r²SCAN": -1.7, "HSE06": -2.2, "PBEsol": -2.4, "DD-r²SCAN": -1.9}, "relaxation_volume_with_the_Fermi_level_at_the_conduction_band_Å3": {"r²SCAN": -2.2, "HSE06": -2.6, "PBEsol": -3.1, "DD-r²SCAN": -2.2}}, "saddle": {"charge": 1, "net_spin_μB": 1, "structure_in_r²SCAN": {"point_group_within_0.04_Å": "1", "in_words": "One Sn has 4 C at 2.08 to 2.12 Å, and lies on a site of Si, which in the perfect crystal has 4 neighbours at a mean 1.89 Å. One Si lies between the sites, with 1 C at 1.79 Å and 2 C at 2.06 to 2.13 Å. A site of Si, which in the perfect crystal has 4 neighbours at a mean 1.89 Å, is empty, with 1 C at 1.79 Å and 3 C at 1.99 to 2.10 Å from its middle. A site of Si, which in the perfect crystal has 4 neighbours at a mean 1.89 Å, is empty, with 4 C at 1.90 to 2.09 Å from its middle. The host's other largest moves are C by 0.36 Å. The largest moments, in μB, are 0.54 on C, 0.52 on C, -0.48 on C and -0.31 on C.", "nearest_atoms_Å": ["Si -0.36 -0.26 0.81", "Sn 0.12 0.77 -2.38", "C 1.43 -0.25 0.78", "C -1.15 -0.34 -1.09", "C -1.04 -0.33 2.83", "C -1.05 1.87 0.70", "C -1.08 -2.40 0.89", "C 1.35 2.03 -1.27", "C 1.36 2.03 3.06", "C 1.32 -0.37 -3.66", "C 1.37 -2.54 -1.50", "C -1.08 2.00 -3.63"]}, "Bader_charges_and_volumes_in_r²SCAN": "Sn +1.61 e and 13.8 Å³; Si +2.52 e and 5.8 Å³", "elastic_dipole_eV": {"r²SCAN": [32.3, 10.1, 4.2, 0.6, -2.4, 1.1], "HSE06": [32.4, 11.6, 3.0, 0.5, -2.5, 1.2], "DD-r²SCAN": [32.7, 12.7, 3.2, 0.6, -2.5, 1.2]}, "relaxation_volume_Å3": {"r²SCAN": 11.0, "HSE06": 10.8, "DD-r²SCAN": 11.1}, "relaxation_volume_with_the_Fermi_level_at_the_conduction_band_Å3": {"r²SCAN": 10.5, "HSE06": 10.4, "DD-r²SCAN": 10.8}}, "hop": {"largest_moves_between_its_ends": "Si by (0.0, 2.2, 2.2) Å", "barrier_eV": {"r²SCAN": 7.22, "HSE06": 8.01, "DD-r²SCAN": 7.56}, "migration_dipole_eV": {"r²SCAN": [34.7, 12.6, 6.7, 0.6, -2.4, 1.1], "HSE06": [35.6, 14.8, 6.2, 0.5, -2.5, 1.2], "DD-r²SCAN": [35.6, 15.5, 6.1, 0.6, -2.5, 1.2]}, "migration_volume_Å3": {"r²SCAN": 12.7, "HSE06": 13.0, "DD-r²SCAN": 13.0}, "slopes_of_the_barrier": {"meV_per_%_of_biaxial_strain": {"(0 0 1)": {"r²SCAN": -430, "HSE06": -462, "DD-r²SCAN": -472}, "(0 1 0)": {"r²SCAN": -333, "HSE06": -319, "DD-r²SCAN": -315}, "(1 0 0)": {"r²SCAN": 32, "HSE06": 30, "DD-r²SCAN": 17}}, "meV_per_%_of_strain_under_uniaxial_stress": {"[1 1 0]": {"r²SCAN": -238, "HSE06": -256, "DD-r²SCAN": -262}, "[1 -1 0]": {"r²SCAN": -218, "HSE06": -233, "DD-r²SCAN": -239}, "[1 0 -1]": {"r²SCAN": -199, "HSE06": -193, "DD-r²SCAN": -191}, "[0 1 1]": {"r²SCAN": 12, "HSE06": 11, "DD-r²SCAN": 3}, "[0 1 -1]": {"r²SCAN": 22, "HSE06": 21, "DD-r²SCAN": 15}, "[1 0 1]": {"r²SCAN": -154, "HSE06": -145, "DD-r²SCAN": -143}}}, "classical_rates_with_an_assumed_prefactor_of_1e13_per_s": {"at_400_°C": {"log10_of_hops_per_s": {"r²SCAN": -41.1, "HSE06": -47.0, "DD-r²SCAN": -43.6}, "factor_at_1_GPa_of_pressure": {"r²SCAN": 0.25, "HSE06": 0.25, "DD-r²SCAN": 0.25}, "range_of_the_methods_in_decades": 5.9}, "at_1000_°C": {"log10_of_hops_per_s": {"r²SCAN": -15.6, "HSE06": -18.7, "DD-r²SCAN": -16.9}, "factor_at_1_GPa_of_pressure": {"r²SCAN": 0.48, "HSE06": 0.48, "DD-r²SCAN": 0.48}, "range_of_the_methods_in_decades": 3.1}}}, "agreement_of_the_methods": "Each of the defect's volumes and slopes has 3 to 4 methods. Of the 14 that aren't close to zero, they agree on every sign, and their range is a median 9% of the largest size.", "series_in_r²SCAN": {"hydrostatic_pressure": {"volume_change_%": [-1.5, 0.0, 1.5], "pressure_GPa": [3.5, 0.0, -3.29], "lowest_form": {"mean_distance_from_Sn_to_its_3_nearest_C_Å": [2.139, 2.147, 2.156]}, "saddle": {"mean_distance_from_Sn_to_its_4_nearest_C_Å": [2.096, 2.106, 2.115], "mean_distance_from_an_empty_site_of_Si_to_its_neighbours_less_any_that_has_left_its_site_Å": [1.965, 1.985, 2.005]}, "barrier_eV": [7.493, 7.223, 6.954]}, "biaxial_strain_on_(0 0 1)_unless_another_is_named": {"strain_%": [-2.0, -1.0, 0.0, 1.0, 2.0], "stress_GPa": [-9.86, -4.76, 0.0, 4.44, 8.59], "volume_change_per_unit_strain": 1.35, "lowest_form": {"plane": ["(1 0 0)", "(1 0 0)", null, "(0 0 1)", "(0 0 1)"], "mean_distance_from_Sn_to_its_3_nearest_C_Å": [2.133, 2.14, 2.147, 2.155, 2.163]}, "saddle": {"plane": ["(1 0 0)", "(1 0 0)", null, "(0 0 1)", "(0 0 1)"], "mean_distance_from_Sn_to_its_4_nearest_C_Å": [2.089, 2.097, 2.106, 2.115, 2.124], "mean_distance_from_an_empty_site_of_Si_to_its_neighbours_less_any_that_has_left_its_site_Å": [1.946, 1.965, 1.985, 2.005, 2.026]}, "barrier_eV": [7.082, 7.171, 7.223, 6.777, 6.305]}, "uniaxial_stress_along_[1 1 0]_unless_another_is_named": {"strain_%": [-1.0, 0.0, 1.0], "stress_GPa": [-5.02, 0.0, 4.75], "volume_change_per_unit_strain": 0.72, "lowest_form": {"direction": ["[1 1 0]", null, "[1 -1 0]"], "mean_distance_from_Sn_to_its_3_nearest_C_Å": [2.144, 2.147, 2.153]}, "saddle": {"direction": ["[0 1 -1]", null, "[1 1 0]"], "mean_distance_from_Sn_to_its_4_nearest_C_Å": [2.101, 2.106, 2.111], "mean_distance_from_an_empty_site_of_Si_to_its_neighbours_less_any_that_has_left_its_site_Å": [1.976, 1.985, 1.995]}, "barrier_eV": [7.299, 7.223, 7.086]}}, "run_times": ["r²SCAN relaxation and search for lower states of the perfect supercell, in the DFT code (256 atoms): 128 s on 8 vCPUs (AMD EPYC).", "r²SCAN relaxation and search for lower states, in the DFT code (255 atoms): 1,524 s on 8 vCPUs (Intel Xeon).", "r²SCAN relaxations and searches for lower states under strain of the perfect supercell, in the DFT code, 6 runs (256 atoms): 185 to 463 s each on 8 vCPUs (AMD EPYC).", "r²SCAN relaxations and searches for lower states under strain, in the DFT code (255 atoms): 2,315 s on 8 vCPUs (AMD EPYC 9755).", "r²SCAN saddle search and search for lower states, in the DFT code (255 atoms): 2,375 s on 8 vCPUs (AMD EPYC 9755).", "r²SCAN saddle searches and searches for lower states under strain, in the DFT code (255 atoms): 3,557 s on 8 vCPUs (AMD EPYC 9755).", "HSE06 relaxation and search for lower states of the perfect supercell, in the DFT code (256 atoms): 32 s on one H200.", "HSE06 relaxation and search for lower states, in the DFT code (255 atoms): 26 s on one H100.", "HSE06 saddle search and search for lower states, in the DFT code (255 atoms): 82 s on one H100.", "PBEsol relaxation and search for lower states of the perfect supercell, in the DFT code (256 atoms): 73 s on 8 vCPUs (AMD EPYC).", "PBEsol relaxation and search for lower states, in the DFT code (255 atoms): 172 s on 8 vCPUs (Intel Xeon).", "PBEsol saddle search and search for lower states, in the DFT code (255 atoms): 2,083 s on 8 vCPUs (Intel Xeon).", "DD-r²SCAN relaxation and search for lower states of the perfect supercell, in the DFT code (256 atoms): 35 s on one H200.", "DD-r²SCAN relaxation and search for lower states, in the DFT code (255 atoms): 34 s on one H100.", "DD-r²SCAN saddle search and search for lower states, in the DFT code (255 atoms): 77 s on one H100."]}